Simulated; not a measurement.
{"series": "Ions by the loss of iPr from M(iPr)Cl, in the gas", "what_changes": "the central atom, M", "about": "These values are gathered from the members' own records, and the series may have further members that aren't given here. A pair of members is compared in the methods that have both. The methods disagree on it if two put it in opposite orders, each by more than any stated margin, and it's otherwise too close to tell if one is within that margin. Signs are counted likewise. A percentage is null where the mean size is within the margin. Agreement between methods doesn't show that they're right.", "quantities": [{"quantity": "the threshold at 0 K of dissociative attachment, with the electron on what is lost, in eV", "methods_and_checks": ["A threshold is the least energy that an electron has to bring for the parts at rest, with no barrier or resonance calculated, and a negative one means that the step gives out energy. Single points in PySCF, in a triple-zeta basis with diffuse functions (quadruple zeta for CCSD(T)), on ωB97X-D3(BJ) structures, with a shared spin–orbit shift and, unless the value is vertical, zero-point energy. A member may never have been made. Each ion has the lowest form that any start reached. Other isomers weren't searched for, and may lie lower. Thresholds of attachment aren't checked against measurements."], "members": [{"member": "e⁻ + Mg(iPr)Cl → MgCl + iPr⁻", "ωB97M-V": 2.53, "PBE0-D3(BJ)": 2.39, "r²SCAN-D4": 2.26, "B2GP-PLYP-D3(BJ)": 2.46, "CCSD(T)": 2.47}, {"member": "e⁻ + Al(iPr)Cl → AlCl + iPr⁻", "ωB97M-V": 1.2, "PBE0-D3(BJ)": 1.53, "r²SCAN-D4": 1.56, "B2GP-PLYP-D3(BJ)": 1.41, "CCSD(T)": 1.27}, {"member": "e⁻ + Se(iPr)Cl → SeCl + iPr⁻", "ωB97M-V": 2.81, "PBE0-D3(BJ)": 2.88, "r²SCAN-D4": 2.74, "B2GP-PLYP-D3(BJ)": 2.87, "CCSD(T)": 2.82}, {"member": "e⁻ + Te(iPr)Cl → TeCl + iPr⁻", "ωB97M-V": 2.37, "PBE0-D3(BJ)": 2.46, "r²SCAN-D4": 2.3, "B2GP-PLYP-D3(BJ)": 2.45, "CCSD(T)": 2.36}], "agreement": {"margin": 0.05, "all methods": {"on_each_member's_sign": {"agree": 4, "disagree": 0}, "on_each_pair's_order": {"agree": 5, "disagree": 1}}, "PBE0-D3(BJ) against ωB97M-V": {"on_each_member's_sign": {"agree": 4, "disagree": 0}, "on_each_pair's_order": {"agree": 5, "disagree": 1}, "mean_difference": 0.0875, "mean_absolute_difference_as_percent_of_the_mean_size": 7.1, "mean_absolute_difference_in_changes_between_members_as_percent_of_their_mean_size": 28.7}, "r²SCAN-D4 against ωB97M-V": {"on_each_member's_sign": {"agree": 4, "disagree": 0}, "on_each_pair's_order": {"agree": 5, "disagree": 0, "too_close_to_tell": 1}, "mean_difference": -0.0125, "mean_absolute_difference_as_percent_of_the_mean_size": 8.6, "mean_absolute_difference_in_changes_between_members_as_percent_of_their_mean_size": 37.9}, "B2GP-PLYP-D3(BJ) against ωB97M-V": {"on_each_member's_sign": {"agree": 4, "disagree": 0}, "on_each_pair's_order": {"agree": 5, "disagree": 0, "too_close_to_tell": 1}, "mean_difference": 0.07, "mean_absolute_difference_as_percent_of_the_mean_size": 4.7, "mean_absolute_difference_in_changes_between_members_as_percent_of_their_mean_size": 17.2}, "CCSD(T) against ωB97M-V": {"on_each_member's_sign": {"agree": 4, "disagree": 0}, "on_each_pair's_order": {"agree": 6, "disagree": 0}, "mean_difference": 0.0025, "mean_absolute_difference_as_percent_of_the_mean_size": 1.7, "mean_absolute_difference_in_changes_between_members_as_percent_of_their_mean_size": 8.2}}}, {"quantity": "the threshold at 0 K of dissociative ionisation, in eV", "methods_and_checks": ["A threshold is the least energy that an electron has to bring for the parts at rest, with no barrier or resonance calculated, and a negative one means that the step gives out energy. Single points in PySCF, in a triple-zeta basis with diffuse functions (quadruple zeta for CCSD(T)), on ωB97X-D3(BJ) structures, with a shared spin–orbit shift and, unless the value is vertical, zero-point energy. A member may never have been made. Each ion has the lowest form that any start reached. Other isomers weren't searched for, and may lie lower. The check that follows covers only the members that are marked as within it. On 16 measured thresholds of dissociative ionisation (of halomethanes, three hydrides and three carbonyls), ωB97M-V is off by a mean of 0.25 eV (2.1%), which passes the limit of 3% that was set beforehand, as do its trends."], "members": [{"member": "e⁻ + Mg(iPr)Cl → MgCl⁺ + iPr + 2 e⁻", "ωB97M-V": 9.87, "PBE0-D3(BJ)": 9.81, "r²SCAN-D4": 9.62, "B2GP-PLYP-D3(BJ)": 9.87, "CCSD(T)": 9.94}, {"member": "e⁻ + Al(iPr)Cl → AlCl⁺ + iPr + 2 e⁻", "ωB97M-V": 10.2, "PBE0-D3(BJ)": 10.25, "r²SCAN-D4": 10.11, "B2GP-PLYP-D3(BJ)": 10.19, "CCSD(T)": 10.29}, {"member": "e⁻ + Se(iPr)Cl → SeCl⁺ + iPr + 2 e⁻", "ωB97M-V": 11.85, "PBE0-D3(BJ)": 11.75, "r²SCAN-D4": 11.56, "B2GP-PLYP-D3(BJ)": 11.8, "CCSD(T)": 11.93}, {"member": "e⁻ + Te(iPr)Cl → TeCl⁺ + iPr + 2 e⁻", "ωB97M-V": 10.96, "PBE0-D3(BJ)": 10.88, "r²SCAN-D4": 10.66, "B2GP-PLYP-D3(BJ)": 10.91, "CCSD(T)": 10.98}], "agreement": {"margin": 0.05, "all methods": {"on_each_member's_sign": {"agree": 4, "disagree": 0}, "on_each_pair's_order": {"agree": 6, "disagree": 0}}, "PBE0-D3(BJ) against ωB97M-V": {"on_each_member's_sign": {"agree": 4, "disagree": 0}, "on_each_pair's_order": {"agree": 6, "disagree": 0}, "mean_difference": -0.0475, "mean_absolute_difference_as_percent_of_the_mean_size": 0.7, "mean_absolute_difference_in_changes_between_members_as_percent_of_their_mean_size": 7.0}, "r²SCAN-D4 against ωB97M-V": {"on_each_member's_sign": {"agree": 4, "disagree": 0}, "on_each_pair's_order": {"agree": 6, "disagree": 0}, "mean_difference": -0.232, "mean_absolute_difference_as_percent_of_the_mean_size": 2.2, "mean_absolute_difference_in_changes_between_members_as_percent_of_their_mean_size": 10.0}, "B2GP-PLYP-D3(BJ) against ωB97M-V": {"on_each_member's_sign": {"agree": 4, "disagree": 0}, "on_each_pair's_order": {"agree": 6, "disagree": 0}, "mean_difference": -0.0275, "mean_absolute_difference_as_percent_of_the_mean_size": 0.3, "mean_absolute_difference_in_changes_between_members_as_percent_of_their_mean_size": 2.8}, "CCSD(T) against ωB97M-V": {"on_each_member's_sign": {"agree": 4, "disagree": 0}, "on_each_pair's_order": {"agree": 6, "disagree": 0}, "mean_difference": 0.065, "mean_absolute_difference_as_percent_of_the_mean_size": 0.6, "mean_absolute_difference_in_changes_between_members_as_percent_of_their_mean_size": 3.3}}}, {"quantity": "the threshold at 0 K of dissociative attachment, with the electron on what remains, in eV", "methods_and_checks": ["A threshold is the least energy that an electron has to bring for the parts at rest, with no barrier or resonance calculated, and a negative one means that the step gives out energy. Single points in PySCF, in a triple-zeta basis with diffuse functions (quadruple zeta for CCSD(T)), on ωB97X-D3(BJ) structures, with a shared spin–orbit shift and, unless the value is vertical, zero-point energy. A member may never have been made. Each ion has the lowest form that any start reached. Other isomers weren't searched for, and may lie lower. Thresholds of attachment aren't checked against measurements."], "members": [{"member": "e⁻ + Mg(iPr)Cl → MgCl⁻ + iPr", "ωB97M-V": 0.62, "PBE0-D3(BJ)": 0.48, "r²SCAN-D4": 0.45, "B2GP-PLYP-D3(BJ)": 0.64, "CCSD(T)": 0.65}, {"member": "e⁻ + Al(iPr)Cl → AlCl⁻ + iPr", "ωB97M-V": 0.9, "PBE0-D3(BJ)": 0.85, "r²SCAN-D4": 0.81, "B2GP-PLYP-D3(BJ)": 0.97, "CCSD(T)": 0.9}, {"member": "e⁻ + Se(iPr)Cl → SeCl⁻ + iPr", "ωB97M-V": 0.13, "PBE0-D3(BJ)": 0.13, "r²SCAN-D4": -0.01, "B2GP-PLYP-D3(BJ)": 0.15, "CCSD(T)": 0.16}, {"member": "e⁻ + Te(iPr)Cl → TeCl⁻ + iPr", "ωB97M-V": -0.23, "PBE0-D3(BJ)": -0.21, "r²SCAN-D4": -0.36, "B2GP-PLYP-D3(BJ)": -0.17, "CCSD(T)": -0.19}], "agreement": {"margin": 0.05, "all methods": {"on_each_member's_sign": {"agree": 3, "disagree": 0, "too_close_to_tell": 1}, "on_each_pair's_order": {"agree": 6, "disagree": 0}}, "PBE0-D3(BJ) against ωB97M-V": {"on_each_member's_sign": {"agree": 4, "disagree": 0}, "on_each_pair's_order": {"agree": 6, "disagree": 0}, "mean_difference": -0.0425, "mean_absolute_difference_as_percent_of_the_mean_size": 11.2, "mean_absolute_difference_in_changes_between_members_as_percent_of_their_mean_size": 13.7}, "r²SCAN-D4 against ωB97M-V": {"on_each_member's_sign": {"agree": 3, "disagree": 0, "too_close_to_tell": 1}, "on_each_pair's_order": {"agree": 6, "disagree": 0}, "mean_difference": -0.132, "mean_absolute_difference_as_percent_of_the_mean_size": 28.2, "mean_absolute_difference_in_changes_between_members_as_percent_of_their_mean_size": 6.4}, "B2GP-PLYP-D3(BJ) against ωB97M-V": {"on_each_member's_sign": {"agree": 4, "disagree": 0}, "on_each_pair's_order": {"agree": 6, "disagree": 0}, "mean_difference": 0.0425, "mean_absolute_difference_as_percent_of_the_mean_size": 9.0, "mean_absolute_difference_in_changes_between_members_as_percent_of_their_mean_size": 4.9}, "CCSD(T) against ωB97M-V": {"on_each_member's_sign": {"agree": 4, "disagree": 0}, "on_each_pair's_order": {"agree": 6, "disagree": 0}, "mean_difference": 0.025, "mean_absolute_difference_as_percent_of_the_mean_size": 5.3, "mean_absolute_difference_in_changes_between_members_as_percent_of_their_mean_size": 3.1}}}]}